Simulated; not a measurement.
{"material": "amorphous SiO₂/largely crystalline HfO₂ with an oxide layer of 75% Tl and 25% Ti", "family": "dipole layers between amorphous silica and largely crystalline hafnia", "design": {"dopant": "Tl", "codopant": "Ti", "share": 25}, "added_cations_1e14_per_cm2": {"Ti": 1.81, "Tl": 5.44}, "method": "Learned potentials made this structure. NEP89 quenched the two films, and PET-MAD relaxed them, and then, with every mass set to 25 u, melted the middle of the stack at 5000 K, held it at 3200 K for 4.5 ps, cooled it to 1400 K in 9 ps and then to 100 K, and relaxed it. r²SCAN at 500 eV (PAW, Γ point, dipole correction) then relaxed it for up to 12 steps, towards 0.12 eV/Å. Atoms tagged 0 stayed where the potentials put them, and those tagged 2 moved as one body. The undoped stacks' and crystalline oxides' values were calculated beforehand in the DFT code, with the same PAW files. A threshold shift is the vacuum step of a blank, which is the same stack with a layer of HfO₂, less this stack's.", "check_against_measurements": "This method missed its check: for six elements, differences between mean shifts were 0.32 V off, where 0.25 was allowed and predicting no change gives 0.44. That supports a large change's direction, and not its size. The other quantities are unchecked. Measured with Ti alone, in other stacks: about +0.25 V for 1 nm of its oxide (Maeng et al., Applied Physics Letters 96, 082905, 2010). No measured shift was compared for Tl.", "limits": "There is no silicon channel, gate metal or fixed charge, and the layer was put at the interface by hand. The potentials have no explicit long-range electrostatics. PET-MAD's energies favour large dipoles more than r²SCAN's do, so it probably exaggerates differences between layers. The slab's free faces can set its gap. The melt's height is fixed by an assumed volume for each oxide, which the added thickness mostly repeats.", "note": "This is one small glass. Its step scatters from glass to glass by 0.6 to 1.2 V, depending on the layer, so only the mean of many is a prediction. A state's shares are as the DFT code divides it among the atoms, and another division would give other shares.", "zero_of_the_shifts": "The blank only adds HfO₂ to HfO₂, which should shift nothing, yet its vacuum step lies 0.26 ± 0.05 V from that of the stack with no layer, for an unknown cause. So the zero of these shifts is unsure by about that much, and those from the blank were mostly more negative than the measured ones.", "threshold_shift_of_all_cells_V": {"mean": -0.962, "standard_error": 0.072, "cells": 125, "mean_from_the_stack_with_no_layer": -0.69}, "r2SCAN": {"vacuum_step_hafnia_less_silica_eV": 0.444, "slab_gap_eV": 2.586, "highest_filled_state_shares": {"Si": 0.03, "O": 0.61, "Hf": 0.01, "Tl": 0.34, "Ti": 0.01}, "lowest_empty_state_shares": {"Si": 0.01, "O": 0.24, "Hf": 0.02, "Tl": 0.07, "Ti": 0.66}, "threshold_shift_V": -0.84, "largest_force_left_eV_per_angstrom": 0.28, "dopants": {"Ti": {"effective_coordination_number": 5.49, "oxygen_bond_angstrom": 1.962, "share_of_its_oxygens_on_Si": 0.42, "share_of_its_oxygens_on_Hf": 0.83}, "Tl": {"effective_coordination_number": 3.64, "oxygen_bond_angstrom": 2.63, "share_of_its_oxygens_on_Si": 0.76, "share_of_its_oxygens_on_Hf": 0.47}}, "Si_O_Si_bridges": 40, "oxygens_on_one_Si": 17, "O_O_bonds": 0}, "structure_from_the_learned_potentials": {"cell_angstrom": [10.5, 10.5, 30.0], "elements": "Si O O Si Si Si Si O O Si Si O Si O O O O O O Si O O Si O O O O Si O Si O Si O O O O O O Si O O O Si O Si O Si Si O Si O Si Si O O Si O O O O O O O Si O Si O O O O O O O O O O Hf O O O O O O Hf Hf O Hf Hf Hf Hf O Hf O O Hf Hf Hf O O O O O O Hf Hf O O O O O O O Hf O O Hf O O O O O Hf O Hf O O O O O O O Hf O Hf O Hf Hf O O O Hf O Hf Hf O Tl O O Ti Tl O Tl Tl Tl Ti O Tl O O", "tags": "111001111100101010001101100110101000101010111000011100101001101101110101111211211211111112111211211121221121112122111221211122121221121121112211111111111111111", "positions_angstrom": [[4.164, 10.088, 17.299], [2.143, 5.776, 10.797], [6.306, 8.505, 11.702], [3.596, 3.694, 6.619], [5.059, 10.08, 8.439], [8.103, 5.172, 17.478], [3.899, 7.193, 14.029], [1.972, 10.367, 11.073], [4.003, 6.66, 16.712], [5.265, 9.439, 12.619], [6.963, 6.134, 8.206], [6.933, 4.547, 8.497], [0.38, 9.96, 11.091], [4.485, 0.013, 5.229], [3.995, 4.063, 10.933], [4.47, 0.942, 7.743], [1.722, 0.568, 14.28], [0.477, 1.61, 7.886], [4.698, 9.013, 7.291], [1.615, 8.083, 7.078], [4.941, 6.424, 10.923], [10.392, 5.958, 9.284], [4.222, 6.594, 6.572], [10.266, 0.193, 12.457], [8.049, 3.69, 10.715], [10.227, 4.294, 7.228], [6.672, 10.283, 8.606], [3.456, 0.311, 10.732], [3.556, 5.874, 13.027], [5.058, 1.201, 6.226], [7.891, 3.554, 17.256], [3.952, 9.093, 5.827], [10.134, 0.09, 9.762], [4.401, 7.62, 5.291], [2.312, 8.982, 5.869], [0.42, 6.954, 7.006], [4.027, 8.482, 13.034], [8.428, 6.353, 7.504], [4.246, 3.079, 9.652], [5.656, 6.439, 7.314], [0.161, 8.405, 11.158], [4.059, 3.789, 8.167], [0.165, 0.466, 14.053], [3.376, 1.773, 10.043], [7.22, 3.256, 9.397], [4.502, 2.638, 5.775], [7.608, 0.792, 7.707], [0.862, 3.185, 7.703], [8.03, 2.126, 8.578], [6.441, 7.059, 10.955], [4.868, 9.338, 15.955], [0.848, 5.002, 10.154], [9.959, 5.845, 7.744], [2.048, 3.235, 6.603], [6.245, 10.069, 13.74], [10.395, 0.1, 8.14], [6.894, 7.195, 9.422], [1.39, 3.783, 9.13], [3.802, 5.15, 5.971], [4.187, 9.743, 9.729], [4.983, 1.067, 16.784], [8.996, 0.065, 7.278], [8.244, 0.916, 17.117], [3.655, 5.564, 11.422], [0.916, 9.347, 7.879], [8.646, 4.782, 11.786], [5.801, 2.616, 9.81], [4.536, 0.253, 11.963], [6.688, 1.162, 6.39], [10.293, 4.74, 11.41], [2.917, 7.122, 7.487], [7.644, 6.124, 11.607], [4.084, 2.241, 20.565], [1.506, 3.381, 20.178], [9.889, 9.862, 15.005], [6.777, 0.045, 24.771], [7.941, 2.194, 19.027], [3.281, 0.6, 18.355], [8.706, 5.821, 23.131], [0.458, 8.555, 19.966], [2.767, 3.447, 17.983], [9.971, 3.781, 22.39], [5.442, 6.674, 18.724], [7.002, 9.845, 19.777], [9.73, 7.128, 18.976], [7.204, 6.068, 16.476], [4.398, 2.29, 18.566], [6.112, 5.153, 19.991], [0.192, 2.181, 21.244], [5.304, 5.621, 23.641], [0.208, 5.595, 19.812], [5.638, 2.092, 21.859], [9.102, 7.319, 20.988], [3.617, 9.213, 23.599], [4.327, 8.048, 20.02], [10.381, 5.7, 21.837], [7.643, 7.399, 22.425], [4.022, 4.983, 20.17], [0.255, 0.199, 17.92], [7.263, 1.964, 14.983], [6.689, 4.623, 24.615], [2.534, 7.404, 14.93], [0.409, 7.322, 22.895], [5.537, 9.664, 23.581], [1.657, 9.919, 19.02], [5.265, 9.238, 18.352], [7.45, 2.488, 22.682], [6.402, 5.767, 21.86], [9.854, 1.867, 14.424], [3.474, 9.741, 20.69], [2.029, 2.284, 22.516], [6.401, 8.264, 20.827], [2.781, 0.356, 22.344], [6.102, 7.692, 23.751], [10.406, 3.006, 16.775], [5.811, 7.578, 16.741], [3.956, 7.15, 21.672], [6.422, 0.077, 21.964], [4.662, 3.908, 22.618], [7.441, 9.004, 16.189], [3.55, 6.353, 24.143], [2.919, 3.876, 21.553], [1.733, 5.641, 17.356], [9.468, 9.575, 16.968], [8.585, 9.079, 23.042], [9.929, 0.613, 22.486], [6.132, 1.106, 19.198], [8.941, 2.208, 24.72], [8.535, 0.583, 20.083], [1.877, 5.447, 22.109], [4.497, 1.099, 23.168], [0.684, 4.06, 18.356], [8.361, 8.724, 18.613], [8.219, 0.737, 23.602], [0.256, 8.003, 17.306], [10.263, 9.143, 21.831], [8.343, 3.864, 23.816], [9.701, 2.952, 19.537], [1.263, 0.572, 20.618], [6.802, 3.293, 20.306], [2.5, 7.48, 22.899], [1.495, 9.411, 22.647], [6.489, 0.204, 15.636], [3.642, 5.361, 18.212], [2.712, 9.21, 17.17], [0.584, 7.238, 12.985], [7.869, 5.665, 19.034], [2.82, 7.37, 18.885], [2.179, 7.415, 16.795], [8.055, 7.743, 14.004], [5.38, 7.02, 14.69], [7.844, 1.446, 12.418], [6.181, 4.362, 14.484], [3.002, 2.289, 14.912], [8.885, 2.279, 15.99], [9.677, 5.53, 17.415], [0.44, 4.365, 14.384], [5.305, 4.065, 18.119], [8.571, 4.406, 13.326]]}, "structure_after_r2SCAN": {"cell_angstrom": [10.5, 10.5, 30.0], "elements": "Si O O Si Si Si Si O O Si Si O Si O O O O O O Si O O Si O O O O Si O Si O Si O O O O O O Si O O O Si O Si O Si Si O Si O Si Si O O Si O O O O O O O Si O Si O O O O O O O O O O Hf O O O O O O Hf Hf O Hf Hf Hf Hf O Hf O O Hf Hf Hf O O O O O O Hf Hf O O O O O O O Hf O O Hf O O O O O Hf O Hf O O O O O O O Hf O Hf O Hf Hf O O O Hf O Hf Hf O Tl O O Ti Tl O Tl Tl Tl Ti O Tl O O", "tags": "111001111100101010001101100110101000101010111000011100101001101101110101111211211211111112111211211121221121112122111221211122121221121121112211111111111111111", "positions_angstrom": [[4.311, 9.412, 17.282], [2.143, 5.719, 10.802], [6.264, 8.362, 11.704], [3.596, 3.694, 6.619], [5.059, 10.08, 8.439], [8.239, 4.441, 17.45], [4.029, 6.788, 14.073], [1.946, 10.317, 11.054], [4.144, 6.0, 16.716], [5.237, 9.206, 12.696], [6.963, 6.134, 8.206], [6.933, 4.547, 8.497], [0.398, 9.778, 11.012], [4.485, 0.013, 5.229], [3.965, 3.944, 10.884], [4.47, 0.942, 7.743], [1.782, 0.052, 14.135], [0.477, 1.61, 7.886], [4.698, 9.013, 7.291], [1.615, 8.083, 7.078], [4.913, 6.315, 10.829], [10.38, 5.928, 9.284], [4.222, 6.594, 6.572], [10.209, -0.206, 12.456], [8.043, 3.578, 10.719], [10.227, 4.294, 7.228], [6.672, 10.283, 8.606], [3.458, 0.195, 10.766], [3.646, 5.587, 12.977], [5.058, 1.201, 6.226], [8.113, 2.823, 17.264], [3.952, 9.093, 5.827], [10.122, 0.025, 9.76], [4.401, 7.62, 5.291], [2.312, 8.982, 5.869], [0.42, 6.954, 7.006], [4.1, 8.164, 13.183], [8.428, 6.353, 7.504], [4.239, 2.983, 9.614], [5.656, 6.439, 7.314], [0.334, 8.212, 10.95], [4.059, 3.789, 8.167], [0.227, 0.238, 13.967], [3.42, 1.661, 10.071], [7.206, 3.24, 9.388], [4.502, 2.638, 5.775], [7.608, 0.792, 7.707], [0.862, 3.185, 7.703], [8.03, 2.126, 8.578], [6.409, 6.952, 10.925], [5.063, 8.68, 15.96], [0.828, 4.978, 10.168], [9.959, 5.845, 7.744], [2.048, 3.235, 6.603], [6.247, 9.801, 13.796], [10.395, 0.1, 8.14], [6.893, 7.188, 9.416], [1.39, 3.783, 9.13], [3.802, 5.15, 5.971], [4.204, 9.685, 9.72], [5.088, 0.418, 16.79], [8.996, 0.065, 7.278], [8.321, 0.216, 17.241], [3.662, 5.434, 11.37], [0.916, 9.347, 7.879], [8.623, 4.675, 11.777], [5.799, 2.563, 9.76], [4.456, 0.003, 12.052], [6.688, 1.162, 6.39], [10.268, 4.699, 11.41], [2.917, 7.122, 7.487], [7.596, 5.99, 11.544], [4.22, 1.46, 20.587], [1.652, 2.578, 20.171], [9.844, 10.043, 15.231], [6.927, -0.753, 24.766], [8.086, 1.497, 18.987], [3.482, -0.156, 18.44], [8.857, 5.024, 23.126], [0.586, 7.773, 19.974], [2.907, 2.698, 17.954], [10.121, 2.983, 22.384], [5.535, 5.932, 18.727], [7.179, 9.169, 19.855], [9.873, 6.388, 18.962], [7.309, 5.348, 16.462], [4.541, 1.56, 18.602], [6.239, 4.404, 19.99], [0.308, 1.354, 21.212], [5.454, 4.824, 23.635], [0.337, 4.84, 19.796], [5.772, 1.33, 21.877], [9.233, 6.521, 20.971], [3.767, 8.415, 23.594], [4.536, 7.334, 20.036], [10.531, 4.897, 21.836], [7.793, 6.602, 22.42], [4.143, 4.18, 20.101], [0.45, -0.55, 18.047], [7.514, 1.358, 15.052], [6.839, 3.825, 24.609], [2.669, 6.855, 14.986], [0.559, 6.524, 22.89], [5.687, 8.866, 23.575], [1.904, 9.066, 19.061], [5.417, 8.51, 18.322], [7.601, 1.69, 22.676], [6.537, 4.994, 21.844], [10.068, 1.727, 14.226], [3.681, 9.002, 20.718], [2.179, 1.487, 22.51], [6.554, 7.502, 20.809], [2.931, -0.442, 22.338], [6.252, 6.894, 23.746], [10.644, 2.273, 16.763], [5.96, 6.929, 16.774], [4.059, 6.346, 21.602], [6.572, -0.721, 21.958], [4.813, 3.11, 22.612], [7.608, 8.346, 16.159], [3.7, 5.555, 24.138], [3.047, 3.065, 21.559], [1.9, 4.982, 17.466], [9.609, 8.973, 17.08], [8.735, 8.281, 23.037], [10.079, -0.185, 22.481], [6.286, 0.365, 19.218], [9.092, 1.411, 24.715], [8.703, -0.083, 20.147], [2.027, 4.65, 22.103], [4.647, 0.301, 23.162], [0.861, 3.31, 18.392], [8.537, 8.051, 18.636], [8.369, -0.061, 23.596], [0.38, 7.338, 17.243], [10.418, 8.344, 21.843], [8.493, 3.066, 23.811], [9.85, 2.214, 19.52], [1.433, -0.24, 20.635], [6.891, 2.553, 20.281], [2.65, 6.682, 22.893], [1.646, 8.614, 22.642], [6.67, -0.385, 15.725], [3.834, 4.593, 18.141], [2.828, 8.631, 17.028], [0.739, 7.269, 12.962], [7.985, 4.931, 19.004], [2.919, 6.986, 18.838], [2.328, 6.794, 16.843], [8.099, 7.093, 14.023], [5.514, 6.469, 14.674], [7.838, 1.215, 12.473], [6.215, 3.771, 14.567], [2.874, 1.818, 15.083], [9.19, 1.474, 15.924], [9.806, 4.854, 17.36], [0.326, 4.247, 14.638], [5.455, 3.316, 18.021], [8.503, 4.297, 13.313]]}, "run_times": ["melt and quench of 2 cells with the learned potential PET-MAD, 64 runs (159 atoms): 1,997 to 5,311 s each on 4 vCPUs (AMD EPYC, Intel Xeon).", "r²SCAN relaxation, 125 runs (159 atoms): 112 to 1,273 s each on 16 vCPUs (AMD EPYC, Intel Xeon).", "HSE06 single point, 4 runs (159 atoms): 459 to 720 s each on 16 vCPUs (AMD EPYC)."]}